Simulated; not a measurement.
{"formula": "RbH2I3O9", "space_group": "P1", "property": "point defect", "of": {"defect": "interstitial H"}, "method": {"name": "r²SCAN supercell at one k-point, searched from several starting structures in PBEsol, corrected for its size, and set against HSE06's band edges", "program": "VASP 6.6.1, with our DFT code for the band edges and the permittivity, and pydefect 0.10.1 for the correction"}, "notes": ["Charges from +1 to −1 were calculated, in a supercell of 60 atoms whose images lie 10.0 Å apart. There, at one mean-value k-point, away from Γ, VASP relaxed ten defect structures with PBEsol, and then, with r²SCAN, the best at each charge that the defect held. A relaxation stops, often at its first step in the second functional, once it is predicted to gain under 4 meV more in the first or 8 meV in the second, and that gain is counted. One that runs out of steps may have up to 50 meV left. The size correction (after Kumagai and Oba) uses a static permittivity of 6.9 to 14.0 by axis.", "Only its likeliest places were calculated, so a lower one may have been missed. Only the nearest neighbours are listed, so longer bonds may be left out. HSE06 often makes so wide a gap too narrow, by a few tenths of an eV or, in the widest, by over 2 eV, so levels may lie further from one edge or both than is given, and one just inside the true gap may be missed. The edges' error also passes into the formation energies of charged states, and of those with a shallow or localised carrier.", "The remaining notes are on the crystal's structure and ground state.", "The gap in r²SCAN is typically 20 to 30% too narrow, by our tests."], "caution": "Some of these results are doubtful; see the notes after them.", "values": {"host_band_gap_eV": 4.84, "stable_charges": [1, -1], "transition_levels": [{"charges": "+1/-1", "above_valence_band_eV": 2.63, "below_conduction_band_eV": 2.21}], "formation_energy_with_fermi_level_at_valence_band_top_eV": {"+1": -1.19, "0": 1.84, "-1": 4.08}, "formation_energy_with_fermi_level_in_mid_gap_eV": 1.23, "growth_for_these_energies": {"chemical_potentials_from_elements_at_0_K_eV": {"H": -1.57}, "in_equilibrium_with": ["solid H₂O from the Materials Project", "solid RbIO₃ from the Materials Project"]}, "capture_of_a_carrier": {"charge_before": 0, "captures": "electron", "zero_phonon_line_eV": 2.61, "relaxation_energy_eV": 1.89, "mean_phonon_energy_meV": null, "huang_rhys_factor": null, "classical_barrier_to_nonradiative_capture_eV": null, "emission_peak_if_radiative_eV": null, "emission_width_at_300_K_eV": null}}, "structure": {"cell": {"a": 7.482, "b": 7.591, "c": 8.245, "alpha": 77.96, "beta": 85.04, "gamma": 82.76}, "sites": [["Rb", "1a", 0, 0, 0], ["Rb", "1a", 0.2767, 0.63, 0.3044], ["H", "1a", 0.1271, 0.8703, 0.6398], ["H", "1a", 0.1652, 0.3113, 0.6815], ["H", "1a", 0.5654, 0.2275, 0.4782], ["H", "1a", 0.7156, 0.4057, 0.8189], ["I", "1a", 0.2992, 0.5148, 0.8151], ["I", "1a", 0.4918, 0.1343, 0.2321], ["I", "1a", 0.5409, 0.9434, 0.8007], ["I", "1a", 0.7482, 0.6876, 0.4878], ["I", "1a", 0.7844, 0.5016, 0.0652], ["I", "1a", 0.9771, 0.1483, 0.4664], ["O", "1a", 0.0022, 0.5773, 0.0563], ["O", "1a", 0.0472, 0.355, 0.5002], ["O", "1a", 0.1034, 0.0015, 0.6488], ["O", "1a", 0.1792, 0.6534, 0.6457], ["O", "1a", 0.2297, 0.287, 0.7861], ["O", "1a", 0.2734, 0.0584, 0.2426], ["O", "1a", 0.3763, 0.7886, 0.9009], ["O", "1a", 0.4482, 0.2426, 0.4249], ["O", "1a", 0.4534, 0.3532, 0.0944], ["O", "1a", 0.5212, 0.4798, 0.7162], ["O", "1a", 0.5509, 0.851, 0.4999], ["O", "1a", 0.5955, 0.0179, 0.985], ["O", "1a", 0.6788, 0.6124, 0.308], ["O", "1a", 0.7409, 0.7832, 0.7954], ["O", "1a", 0.7581, 0.1626, 0.5759], ["O", "1a", 0.8251, 0.2812, 0.2043], ["O", "1a", 0.8308, 0.3875, 0.8754], ["O", "1a", 0.9103, 0.8381, 0.3819]], "relaxed_in": "r²SCAN", "starting_structure": "a measured one from the Crystallography Open Database"}, "ground_state": {"method": "r²SCAN", "program": "our DFT code", "energy_above_hull_meV_per_atom": 0, "magnetic_order": "none"}, "notes_on_the_results": {"notes": ["Aligned by the mean electrostatic potential, HSE06's valence-band top lies 0.56 eV below r²SCAN's, and its conduction-band bottom 0.33 eV above r²SCAN's, whose gap is 3.95 eV with the supercell's settings. These values leave out spin–orbit coupling, which narrows the ground state's gap by 0.10 eV. Unless it is said below, a deep level stays put while those edges move, so its depth changes by that edge's shift.", "The level (+1/−1) takes more than one electron at once (negative U), and there the charge 0 lies 0.40 eV higher.", "At a charge of +1, it has 1 O at 1.02 Å. At a charge of −1, it has 1 O at 0.99 Å, and one O atom has moved 1.0 Å towards it.", "By these energies the crystal can't form from H₂, I₂ and O₂ at 1000 K and 1 bar (−0.71 eV for H, −1.06 eV for I and −1.10 eV for O), so the growth that needs the least of those gases is taken, whether or not it is the best. From H₂ gas at 1000 K and 1 bar, whatever else that would form, H⁺ costs −2.05 eV with the Fermi level at the valence-band top.", "At a charge of 0 the defect can capture an electron from the conduction-band bottom, which frees 2.61 eV. The atoms then rearrange, by 11.6 amu^½ Å in mass-weighted distance, and give 1.89 eV to phonons, so the emission peaks at 0.72 eV. Of that relaxation, 0.34 eV is the correction for the cell's size, mostly for the ions' polarisation beyond it. The motion and its forces are only those within the cell. An atom moves by 1.5 Å or more, so that distance is too long if a like site lies nearer. By the forces that set off that motion, the phonons' mean energy is 38 meV, and so the Huang–Rhys factor is 50. That makes the band 0.63 eV wide at half its height in the cold, and 0.80 eV at 300 K. The two states' parabolas cross 0.07 eV up, which is the classical barrier to capture without light. Any error in HSE06's gap passes into these energies. This capture is at the level (0/−1), 2.24 eV above the valence-band top and 2.61 eV below the conduction-band bottom. That isn't among the levels above, since the state at a charge of 0 misses being stable by 0.40 eV where it comes nearest. In that state, with one unpaired electron and 69% of the atoms' spin on one I and one O, it has 1 O at 0.97 Å. One pair of parabolas doesn't describe so long a move, so the phonons' energy, the Huang–Rhys factor and the barrier can't be trusted. By these energies so much of what the capture frees goes to phonons that it would hardly give light, so its peak and width are only for information. The electron is taken from its band's edge, though by this method it first traps itself in this crystal, by 1.38 eV, which would lower the zero-phonon line by as much. In our tests in GaN, this method's emission peaks were 0.15 to 0.9 eV too low.", "At a charge of −1 at least one starting structure didn't settle, or rearranged the whole cell, and is left out.", "H is bonded at −1 as it is at +1, so it isn't a hydride there, and the two electrons are on the host.", "Steam and hydrogen's other gaseous compounds are counted only as solids at 0 K, so in a crystal that hydrogen reduces easily the true formation energy is higher. With the Fermi level less than 1.19 eV above the valence-band top, or less than 0.77 eV below the conduction-band bottom, its energy is below zero, so it would form until it had pushed the Fermi level back."], "on_the_method": {"known_error": "This sort of defect wasn't checked systematically, but donors' levels deeper than 0.1 eV were 0.4 eV from measured ones on average, and anion vacancies' 0.6 eV; formation energies were 0.5 eV off for Schottky and Frenkel pairs, nearly all in halides, and a like calculation of neutral oxygen vacancies was 0.8 eV off."}}, "run_times": {"this_property": ["Our DFT code, r²SCAN single point (30 atoms, 3×3×3 k-mesh): 15 s on 16 vCPUs (AMD EPYC).", "Our DFT code, HSE06 single point with band energies (30 atoms, 18 k-points, bands at 4 k-points): 5.5 min on 16 vCPUs (AMD EPYC).", "Our DFT code, r²SCAN single point with band energies (30 atoms, 48 k-points, bands at 4 k-points): 19 s on 16 vCPUs (AMD EPYC).", "Our DFT code, r²SCAN DFPT Γ-point phonons, permittivity and Born charges with their ground state (30 atoms, 3×3×3 k-mesh, further k-points of its own for the field's response): 2.9 min on 16 vCPUs (AMD EPYC).", "pydefect, finite-size charge corrections, 13 runs: 2 to 3 s each on 4 vCPUs, summing to 33 s.", "Its runs, timed or not, include those on the perfect crystal, and any on an element, but not those behind its hull of competing phases."]}}